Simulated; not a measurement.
{"formula": "Y4ZnTe", "space_group": "Pnma", "property": "electric field gradients and quadrupole couplings", "method": {"name": "r²SCAN", "program": "dft", "known_error": "These runs use the DFT code's usual PAW data, as the ground state did."}, "notes": ["The gradients are for atoms at rest. Vzz is the tensor's principal value of largest size. A coupling is the size of eQVzz/h, for the isotope's tabulated quadrupole moment Q (Stone, IAEA, INDC(NDS)-0833, 2021). A site's number counts its element's sites in the structure's order.", "Spin–orbit coupling is left out, which can move the gradients at and beside Te. In our tests it moved some heavy elements' by next to nothing, and Bi's in Bi₂Se₃ by over half.", "The gradients are those of the magnetic state, whose order, uneven filling of the orbitals or slight distortion can give a site a gradient or an asymmetry that the structure's symmetry forbids. Where it makes a site's atoms differ, the largest is given. An NQR line leaves out the hyperfine field of that order, which would split it."], "caution": "Some of these results are doubtful; see the notes after them.", "structure": {"cell": {"a": 8.378, "b": 4.03, "c": 19.49}, "sites": [["Y", "4c", 0.0293, 0.25, 0.2172], ["Y", "4c", 0.0055, 0.25, 0.9305], ["Y", "4c", 0.1336, 0.25, 0.4413], ["Y", "4c", 0.1499, 0.25, 0.6513], ["Zn", "4c", 0.2598, 0.25, 0.0472], ["Te", "4c", 0.2712, 0.25, 0.8125]], "relaxed_in": "r²SCAN", "starting_structure": "a calculated one from the Alexandria database"}, "values": {"sites": {"Y1": {"Vzz_1e21_V_per_m2": -3.43, "asymmetry": 0.7}, "Y2": {"Vzz_1e21_V_per_m2": 3.59, "asymmetry": 0.25}, "Y3": {"Vzz_1e21_V_per_m2": -5.39, "asymmetry": 0.57}, "Y4": {"Vzz_1e21_V_per_m2": -7.04, "asymmetry": 0.57}, "Zn": {"Vzz_1e21_V_per_m2": -2.59, "asymmetry": 0.91, "Vzz_axis": "at 60° to its shortest bond (to Y)", "isotope": "67Zn", "quadrupole_coupling_size_MHz": 7.65, "highest_NQR_line_MHz": 2.05}, "Te": {"Vzz_1e21_V_per_m2": -8.75, "asymmetry": 0.58}}}, "ground_state": {"method": "r²SCAN", "program": "dft", "energy_above_hull_meV_per_atom": 44, "magnetic_order": "ferrimagnetic", "kind_of_order_is_decided_in_this_method": false}, "notes_on_the_results": {"notes": ["At Y1, Y2, Y3, Y4 and Te, a coarser mesh of k-points may change the gradient by up to a quarter, or by 0.04 × 10²¹ V/m² where it is small.", "Where the asymmetry is near 1, Vzz's sign and axis say little.", "The remaining notes are on the crystal's structure and ground state.", "The magnetic order is undecided, since a rougher run with opposed spins, which are slight within the atomic spheres, ended near or below parallel spins and wasn't followed up. DFT often gives a metal weak moments that the real one lacks, so this one's may not be real."]}, "run_times": {"this_property": ["r²SCAN single point with electric field gradients (24 atoms, 312 k-points, spin-polarised): 11 min on 16 vCPUs (Intel Xeon).", "r²SCAN single point with electric field gradients on a coarser k-mesh as a check (24 atoms, 140 k-points, spin-polarised): 7.9 min on 16 vCPUs (Intel Xeon).", "Together these used 5.0 vCPU-hours."]}}